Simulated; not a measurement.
{"formula": "K2MnHf2Te6", "space_group": "C2/m", "property": "relaxed structure and formation energy", "method": {"name": "r²SCAN+rVV10", "program": "dft"}, "notes": ["A learned potential took the relaxation's first steps, and DFT finished it. No distortion of lower symmetry was looked for, except any that an order of spins or orbitals brings, so the crystal may be unstable against one.", "The values with spin–orbit coupling rest on a further run, with no atom moved and the spins started along c. All the others leave it out.", "The hull is built from a list of measured and predicted phases of these elements, in the same method. Most of those were relaxed by a learned potential and then loosely by DFT, which in a few left the potential's cell as it was.", "In our tests the cohesive energies of 22 transition metals missed by 0.4 eV per atom on average, and a compound carries its elements' errors in proportion.", "A label such as Te1 counts that element's sites, in the structure's order.", "Our list of phases has no other structure of this formula, so none was compared.", "Its gap is called direct or indirect in the zone of the magnetic cell, which is twice as large as the crystal's primitive cell and folds its bands.", "Without a U, the gap in r²SCAN+rVV10 of a compound with moments on an open d shell can be several times too narrow.", "With spin–orbit coupling a gap in r²SCAN+rVV10 is usually too narrow, so it needn't be nearer the real one than the gap without.", "r²SCAN+rVV10 can choose the wrong magnetic order, or give one to a crystal that really has none."], "caution": "Some of these results are doubtful; see the notes after them.", "structure": {"cell": {"a": 7.18, "b": 12.446, "c": 8.594, "beta": 106.08}, "sites": [["K", "4g", 0, 0.1648, 0], ["Mn", "2c", 0, 0, 0.5], ["Hf", "4h", 0, 0.332, 0.5], ["Te", "4i", 0.2749, 0, 0.3012], ["Te", "8j", 0.2353, 0.1667, 0.6991]], "relaxed_in": "r²SCAN+rVV10", "before_relaxation": {"source": "a calculated one from the Alexandria database", "space_group": "C2/m", "cell": {"a": 7.198, "b": 12.529, "c": 8.799, "beta": 106.04}, "sites": [["K", "4g", 0, 0.1652, 0], ["Mn", "2c", 0, 0, 0.5], ["Hf", "4h", 0, 0.3318, 0.5], ["Te", "4i", 0.2717, 0, 0.3072], ["Te", "8j", 0.2341, 0.1665, 0.6953]]}}, "values": {"formation_energy_eV_per_atom": -1.005, "energy_above_hull_meV_per_atom": 21, "cohesive_energy_eV_per_atom": 4.07, "band_gap_eV": 0.81, "gap_is_direct": true, "least_direct_gap_eV": 0.81, "density_g_per_cm3": 5.65, "volume_Å3_per_atom": 33.54, "magnetic_order": "antiferromagnetic", "kind_of_order_is_decided_in_this_method": true, "net_moment_μB_per_formula_unit": 0.0, "formation_energy_with_spin_orbit_eV_per_atom": -0.998, "band_gap_with_spin_orbit_eV": 0.49, "dimensions_of_bonding": 3, "is_polar": false, "nearest_neighbours_Å": {"Hf–Te": 2.89, "Mn–Te": 2.91, "K–Te": 3.46}, "neighbours": {"K": "6 Te at 3.46 Å", "Mn": "6 Te (4 at 2.91 and 2 at 2.95 Å) [MnTe₆ octahedron]", "Hf": "6 Te (4 at 2.89 and 2 at 2.90 Å) [HfTe₆ octahedron]", "Te1": "2 Hf at 2.89 Å, 1 Mn at 2.95 Å and 2 K at 3.46 Å", "Te2": "2 Hf at 2.89 and 2.90 Å, 1 Mn at 2.91 Å and 2 K at 3.46 Å"}, "lowest_mixture_of_other_formulas": [{"formula": "HfTe2", "space_group": "P-3m1", "share_of_atoms": 0.364, "formation_energy_eV_per_atom": -0.981, "structure_is_from": "the Materials Project"}, {"formula": "K2HfTe3", "space_group": "C2/m", "share_of_atoms": 0.364, "formation_energy_eV_per_atom": -1.176, "structure_is_from": "OQMD"}, {"formula": "K2Mn3Te4", "space_group": "Ibam", "share_of_atoms": 0.273, "formation_energy_eV_per_atom": -0.887, "structure_is_by_analogy": true}], "energy_above_that_mixture_meV_per_atom": 21}, "notes_on_the_results": {"notes": ["Through its 6 Te, Mn shares edges with 6 Hf. Through its 6 Te, Hf shares edges with 3 Mn and 3 Hf. That count leaves out K.", "The formation energy is relative to bcc K, antiferromagnetic δ-Mn (lower in r²SCAN+rVV10 than its usual form), hcp Hf and trigonal Te.", "Its band edges weren't searched for again with spin–orbit coupling, so its gap with that may be too wide."], "on_the_method": {"known_error": "On compounds with a large volume per atom in our tests, it missed measured formation enthalpies by 0.06 eV per atom and volumes by 1.7% on average. Its competing phases and elements may have used any of our builds. Put on one zero, their energies agreed within 0.13 meV per atom in nine of ten, but about one magnetic run in fifty ended in another state."}}, "run_times": {"relaxation_and_ground_state": ["The learned potential PET-OMat, first guess at the structure, which DFT may not use (11 atoms): 9 s on 4 vCPUs (AMD EPYC).", "r²SCAN+rVV10 single point (11 atoms, 30 k-points, spin-polarised): 29 s on 4 vCPUs (Intel Xeon).", "r²SCAN+rVV10 single point, 11 runs (spin-polarised): from 10 s (11 atoms, 60 k-points, light settings) to 72 s (22 atoms, 72 k-points) on 16 vCPUs (Intel Xeon), summing to 5.6 min.", "r²SCAN+rVV10 relaxation (11 atoms, 48 k-points, spin-polarised, 5 steps): 17 s on 16 vCPUs (Intel Xeon).", "r²SCAN+rVV10 single point with band energies, 3 runs (22 atoms, spin-polarised): from 36 s (18 k-points, bands at 12 k-points) to 3.1 min (72 k-points, bands at 128 k-points) on 16 vCPUs (Intel Xeon), summing to 5.2 min.", "r²SCAN+rVV10+SOC single point with band energies (22 atoms, 18 k-points, bands at 12 k-points): 2.9 min on 16 vCPUs (Intel Xeon).", "Together these used 3.8 vCPU-hours."]}}